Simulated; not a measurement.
{"formula": "Fe6OF11", "space_group": "Cm", "property": "electronic permittivity and Born charges", "method": {"name": "HSE06 perturbation theory, with the ions held, on the structure from r²SCAN+U (U = 2.5 eV on Fe), in its magnetic order", "program": "dft", "known_error": "In our tests of HSE06 on 15 magnetic insulators, beside four in which it gave no value or didn't finish, the electronic permittivity was typically 6% from the measured one, and no crystal's mean error was much over 10%, except in two compounds of Eu, whose values were 20 and 51% too high."}, "notes": ["The indices and the reflectance, at normal incidence, hold well below the gap and above the vibrations, and the polarisability is by Clausius and Mossotti's relation. A single permittivity is a mean over directions, and the single index and the reflectance follow from the mean electronic permittivity. The principal indices are listed lowest first, and the birefringence is their spread.", "Tensors have x along a and y in the plane of a and b, and a Born tensor is that of the atom at its site's listed position, with a row for each direction of the field. An element's sites are numbered in the structure's order.", "The structure's stability wasn't tested in HSE06.", "The remaining notes are on the crystal's structure and ground state.", "In our tests on five chlorides and bromides, the gap in r²SCAN with a U was up to 1.5 eV too narrow. We have tested no fluoride, whose gap may be several eV too narrow.", "r²SCAN+U can choose the wrong magnetic order, or give one to a crystal that really has none."], "caution": "Some of these results are doubtful; see the notes after them.", "structure": {"cell": {"a": 9.286, "b": 6.693, "c": 7.378, "beta": 109.35}, "sites": [["Fe", "2a", 0, 0, 0], ["Fe", "2a", 0.003, 0, 0.4813], ["Fe", "2a", 0.3074, 0, 0.3239], ["Fe", "2a", 0.3319, 0, 0.8219], ["Fe", "2a", 0.6607, 0, 0.1573], ["Fe", "2a", 0.6655, 0, 0.6528], ["O", "2a", 0.1054, 0, 0.2953], ["F", "2a", 0.2475, 0, 0.0373], ["F", "2a", 0.4206, 0, 0.6074], ["F", "2a", 0.5454, 0, 0.3462], ["F", "2a", 0.7645, 0, 0.9587], ["F", "2a", 0.9001, 0, 0.6871], ["F", "4b", 0.0005, 0.2993, 0.9796], ["F", "4b", 0.1649, 0.2042, 0.6651], ["F", "4b", 0.3274, 0.2958, 0.3244]], "relaxed_in": "r²SCAN+U (U = 2.5 eV on Fe)", "starting_structure": "a calculated one from the Alexandria database"}, "values": {"electronic_permittivity": 2.66, "refractive_index": 1.63, "principal_refractive_indices": [1.597, 1.618, 1.679], "birefringence": 0.082, "reflectance_below_the_gap": 0.058, "electronic_polarisability_Å3_per_formula_unit": 18.4, "electronic_permittivity_tensor": [[2.82, 0, 0.02], [0, 2.55, 0], [0.02, 0, 2.62]], "born_charges_e": [{"site": "Fe1", "mean": 2.24, "tensor": [[1.96, 0, 0.4], [0, 2.58, 0], [0.16, 0, 2.19]]}, {"site": "Fe2", "mean": 2.34, "tensor": [[2.66, 0, -0.29], [0, 1.92, 0], [-0.23, 0, 2.43]]}, {"site": "Fe3", "mean": 3.24, "tensor": [[3.42, 0, 0.24], [0, 3.28, 0], [0.31, 0, 3.01]]}, {"site": "Fe4", "mean": 2.36, "tensor": [[2.37, 0, -0.09], [0, 2.03, 0], [-0.11, 0, 2.69]]}, {"site": "Fe5", "mean": 2.32, "tensor": [[2.52, 0, -0.24], [0, 2.1, 0], [-0.16, 0, 2.34]]}, {"site": "Fe6", "mean": 2.37, "tensor": [[2.24, 0, 0.32], [0, 2.67, 0], [0.28, 0, 2.21]]}, {"site": "O", "mean": -1.65, "tensor": [[-2.2, 0, 0.01], [0, -1.04, 0], [0.24, 0, -1.72]]}, {"site": "F1", "mean": -1.15, "tensor": [[-1.25, 0, 0.52], [0, -0.65, 0], [0.3, 0, -1.56]]}, {"site": "F2", "mean": -1.22, "tensor": [[-1.34, 0, -0.13], [0, -0.66, 0], [0.06, 0, -1.65]]}, {"site": "F3", "mean": -1.28, "tensor": [[-1.78, 0, 0.14], [0, -0.73, 0], [0.11, 0, -1.33]]}, {"site": "F4", "mean": -1.2, "tensor": [[-1.48, 0, 0.22], [0, -0.71, 0], [0.13, 0, -1.41]]}, {"site": "F5", "mean": -1.23, "tensor": [[-1.48, 0, 0.23], [0, -0.72, 0], [0.25, 0, -1.49]]}, {"site": "F6", "mean": -1.17, "tensor": [[-0.93, 0.1, -0.27], [0.01, -1.6, 0.03], [-0.23, 0.11, -0.99]]}, {"site": "F7", "mean": -1.17, "tensor": [[-0.86, 0.09, -0.14], [0.02, -1.62, 0], [-0.25, -0.02, -1.03]]}, {"site": "F8", "mean": -1.23, "tensor": [[-1.04, -0.41, -0.25], [-0.11, -1.81, 0.01], [-0.18, 0, -0.84]]}]}, "ground_state": {"method": "r²SCAN+U", "program": "dft", "energy_above_hull_meV_per_atom": 24, "magnetic_order": "ferrimagnetic"}, "notes_on_the_results": {"notes": ["Where the gap without exact exchange is narrow or closed, as it is here, HSE06's electronic permittivity can be far off."]}, "run_times": {"this_property": ["HSE06 single point (18 atoms, 45 k-points, spin-polarised): 9.8 min on 16 vCPUs (AMD EPYC).", "HSE06 DFPT permittivity and Born charges with their ground state (18 atoms, 45 k-points, further k-points of its own for the field's response, spin-polarised): 8.9 min on 32 vCPUs (AMD EPYC).", "Together these used 7.3 vCPU-hours."]}}